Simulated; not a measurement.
{"formula": "Ta2MoSeS5", "space_group": "Cm", "property": "plasma frequency and Fermi velocity", "method": {"name": "r²SCAN+rVV10", "program": "The DFT code and BoltzTraP2 26.3.1", "known_error": "In our tests on 28 metals, its plasma frequencies missed the measured ones by 13% in the median and were mostly too high, most of all in the magnets Fe and FeSn, at 1.7 and 2.6 times the measured."}, "notes": ["BoltzTraP2 interpolated the bands from 476 irreducible k-points. The sums over the Fermi surface are at 300 K, without spin–orbit coupling. The plasma frequency is Drude's, unscreened. All electrons are taken to have one mean free path λ, which isn't calculated. Correlations that make electrons heavier are left out.", "These are the figures of the magnetic order that is given, and can change much with that order."], "caution": "Some of these results are doubtful; see the notes after them.", "structure": {"cell": {"a": 5.727, "b": 9.894, "c": 6.461, "beta": 107.04}, "sites": [["Ta", "4b", 0, 0.1681, 0], ["Mo", "2a", 0.4945, 0, 0.0013], ["Se", "2a", 0.9175, 0, 0.2773], ["S", "2a", 0.7462, 0, 0.7574], ["S", "4b", 0.2513, 0.1649, 0.7503], ["S", "4b", 0.4159, 0.1648, 0.2508]], "relaxed_in": "r²SCAN+rVV10", "starting_structure": "a calculated one, made by putting other elements into a structure from the Materials Project or the Crystallography Open Database and relaxing it with the learned potential PET-OMat"}, "values": {"plasma_frequency_eV": 1.73, "rms_fermi_velocity_1e5_m_per_s": 2.29, "resistivity_times_mean_free_path_1e-16_ohm_m2": 39.4, "lowest_plasma_frequency_eV": 0.25, "highest_plasma_frequency_eV": 2.91, "resistivity_times_mean_free_path_along_best_axis_1e-16_ohm_m2": 14.0, "resistivity_times_mean_free_path_along_worst_axis_1e-16_ohm_m2": null}, "ground_state": {"method": "r²SCAN+rVV10", "program": "dft", "energy_above_hull_meV_per_atom": 18, "magnetic_order": "antiferromagnetic"}, "notes_on_the_results": {"notes": ["The plasma frequency is 2.91 eV along a, 0.66 along b and 0.25 normal to the ab plane, with a root mean square of 1.73. On their own k-mesh, these sums have 0.42 states per eV and atom at the Fermi level.", "The resistivity times λ is 14.0 × 10⁻¹⁶ Ω m² along a, 242 along b and 1600 normal to the ab plane, with a harmonic mean of 39.4. A product of over 999 isn't given as a value, since it is only rough, and the k-mesh's noise can make it far too low.", "Its free electrons move almost only along one direction. Such a metal often opens a gap by a Peierls distortion, which needs a larger cell or less symmetry than the relaxation allows.", "The remaining notes are on the crystal's structure and ground state.", "The crystal's relaxation moved far from the starting structure.", "Only some starts reach its moments, and DFT often gives such a metal moments that the real one lacks, so this one's may not be real.", "Spin–orbit coupling takes the ground state's density of states at the Fermi level from 0.44 to 0.58 per eV per atom.", "Spin–orbit coupling takes the ground state's largest spin moment from 0.37 to 0.13 μB."]}, "run_times": {"this_property": ["r²SCAN+rVV10 single point with band energies, 5 runs (18 atoms, 360 k-points, spin-polarised): from 74 s (bands at 67 k-points) to 3.8 min (bands at 476 k-points) on 16 vCPUs (AMD EPYC), summing to 13 min.", "BoltzTraP2, band interpolation and Boltzmann transport, 3 runs (18 atoms, 14 bands): from 3 s (67 irreducible k-points) to 5 s (476 irreducible k-points) on 4 vCPUs (AMD EPYC), summing to 11 s.", "Together these used 3.5 vCPU-hours."]}}